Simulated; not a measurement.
{"formula": "YAgGa2Al2", "space_group": "P-3m1", "property": "plasma frequency and Fermi velocity", "method": {"name": "r²SCAN", "program": "The DFT code and BoltzTraP2 26.3.1", "known_error": "In our tests on 28 metals, its plasma frequencies missed the measured ones by 13% in the median and were mostly too high, most of all in the magnets Fe and FeSn, at 1.7 and 2.6 times the measured."}, "notes": ["BoltzTraP2 interpolated the bands from 4277 irreducible k-points. The sums over the Fermi surface are at 300 K, without spin–orbit coupling. The plasma frequency is Drude's, unscreened. All electrons are taken to have one mean free path λ, which isn't calculated. Correlations that make electrons heavier are left out."], "structure": {"cell": {"a": 4.347, "c": 6.789}, "sites": [["Y", "1a", 0, 0, 0], ["Ag", "1b", 0, 0, 0.5], ["Ga", "2d", "1/3", "2/3", 0.241], ["Al", "2d", "1/3", "2/3", 0.6886]], "relaxed_in": "r²SCAN", "starting_structure": "a calculated one from the Alexandria database"}, "values": {"plasma_frequency_eV": 3.89, "rms_fermi_velocity_1e5_m_per_s": 8.25, "resistivity_times_mean_free_path_1e-16_ohm_m2": 28.1, "lowest_plasma_frequency_eV": 3.78, "highest_plasma_frequency_eV": 3.95, "resistivity_times_mean_free_path_along_best_axis_1e-16_ohm_m2": 27.5, "resistivity_times_mean_free_path_along_worst_axis_1e-16_ohm_m2": 29.4}, "ground_state": {"method": "r²SCAN", "program": "dft", "energy_above_hull_meV_per_atom": 81, "magnetic_order": "none"}, "notes_on_the_results": {"notes": ["The plasma frequency is 3.95 eV in the ab plane and 3.78 along c, with a root mean square of 3.89. On their own k-mesh, these sums have 0.16 states per eV and atom at the Fermi level.", "The resistivity times λ is 27.5 × 10⁻¹⁶ Ω m² in the ab plane and 29.4 along c, with a harmonic mean of 28.1."]}, "run_times": {"this_property": ["r²SCAN single point with band energies, 2 runs (6 atoms, 450 k-points): 10 s (bands at 82 k-points) and 18 s (bands at 238 k-points) on 4 vCPUs.", "r²SCAN single point with band energies, 8 runs (6 atoms, 450 k-points): from 7 s (bands at 320 k-points) to 25 s (bands at 2,138 k-points) on 16 vCPUs, summing to 1.7 min.", "BoltzTraP2, band interpolation and Boltzmann transport, 4 runs (6 atoms, 6 bands): from 12 s (572 irreducible k-points) to 16 s (1,476 irreducible k-points) on 4 vCPUs (AMD EPYC), summing to 55 s.", "BoltzTraP2, band interpolation and Boltzmann transport (6 atoms, 6 bands, 4,277 irreducible k-points): 94 s on 32 vCPUs (AMD EPYC).", "Together these used 83 vCPU-minutes."]}}